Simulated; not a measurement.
{"formula": "SrLa2PtO6", "space_group": "P2_1/c", "property": "spin–orbit splittings at the band edges", "method": {"name": "r²SCAN with spin–orbit coupling", "program": "dft", "known_error": "In our tests on 11 semiconductors with no atom heavier than tellurium, r²SCAN's split-off energies were typically 5% under the measured ones (in Carrier and Wei, arXiv:cond-mat/0403409), while its gaps are usually too narrow, and its spin splittings have had only one test against measurement (Sakano et al., arXiv:1205.3005)."}, "notes": ["The bands, and so the gap, were made self-consistent with spin–orbit coupling, with no atom moved.", "The crystal has an inversion, which with time reversal keeps every level twofold, so no band's spins are split.", "Coordinates of k are in the reciprocal axes of the conventional cell.", "The remaining notes are on the crystal's structure and ground state.", "In our tests on compounds of Rh, Ir, Pd, Pt or Au with oxygen or a halogen, the gap in r²SCAN was typically 30 to 50% narrower than HSE06's, which may itself be too wide.", "With spin–orbit coupling a gap in r²SCAN is usually too narrow, so it needn't be nearer the real one than the gap without."], "structure": {"cell": {"a": 5.748, "b": 6.116, "c": 10.08, "beta": 124.3}, "sites": [["Sr", "2a", 0, 0, 0], ["La", "4e", 0.2651, 0.0581, 0.745], ["Pt", "2d", 0.5, 0, 0.5], ["O", "4e", 0.1504, 0.0633, 0.2769], ["O", "4e", 0.2634, 0.6744, 0.0533], ["O", "4e", 0.411, 0.2219, 0.0761]], "relaxed_in": "r²SCAN", "starting_structure": "a guess, made by putting other elements into a known structure and scaling its cell"}, "values": {"r²SCAN_gap_without_the_coupling_eV": 2.6, "r²SCAN_gap_with_the_coupling_eV": 2.45, "valence_top_at": "zone-boundary point k = (0.5, 0, 0)", "conduction_bottom_at": "zone-boundary point k = (0.5, 0.5, −0.5)", "valence_spin_splitting_meV": 0, "valence_spin_splitting_coefficient_α_eV_Å": 0, "conduction_spin_splitting_meV": 0, "conduction_spin_splitting_coefficient_α_eV_Å": 0}, "ground_state": {"method": "r²SCAN", "program": "dft", "energy_above_hull_meV_per_atom": 38, "magnetic_order": "none"}, "notes_on_the_results": {"notes": ["Without the coupling, the valence edge at the zone-boundary point k = (0.5, 0, 0) has three levels within 175 meV. With it, the second pair of levels there lies 165 meV lower than the first, and the third 469 meV lower. The closest fit to one threefold level has a split-off energy of 365 meV. That doesn't count as a value, since without the coupling another level lies only 36 meV beyond them, and may be among those pairs.", "Without the coupling, the conduction edge isn't a threefold level that lies clear of the other bands, so it gets no split-off energy."]}, "run_times": {"this_property": ["r²SCAN+SOC single point with band energies (20 atoms, 36 k-points, with a search for the band edges over many further k-points): 21 s on 16 vCPUs (AMD EPYC)."]}}